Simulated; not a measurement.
{"subject": "Diffusion of one Y adatom on monolayer MoSe₂", "series": ["Adatoms on monolayer MoSe₂, in which the adatom changes", "Y adatoms on free-standing monolayers, in which the monolayer changes"], "substrate": "The cell has Mo₁₆Se₃₂ and one adatom, in 13.22 × 13.22 Å at 60°, and is 18.8 Å high. The sheet is free-standing, with no atom held, and its unstrained r²SCAN+rVV10 lattice constant is 3.304 Å. The clean slab was relaxed in each semilocal method, also from one random shake, which found nothing lower by over 0.02 eV.", "method": {"r²SCAN+rVV10": "Plane-wave PAW in the DFT code, with a cutoff of 450 eV (the middle of a smooth one), 2 × 2 k-points centred on Γ, Gaussian smearing of 0.01 eV extrapolated to zero, and a dipole correction. Spin is collinear, with a free moment. Each site and saddle is converged to 0.03 eV/Å on DFT's own forces, and each saddle's DFT curvature along its path is negative or nearly zero, unless a doubt says otherwise. Forces had an SCF tolerance of 1e-6 eV an atom, which is looser than the default. Each energy had the default, and the program's search for lower electronic states.", "rev-vdW-DF2": "Converged in the same way at its own lattice constant (-0.0%), with a cutoff of 420 eV. Its points began at r²SCAN+rVV10's, and it had no search of its own for other sites or paths.", "PBEsol": "Converged in the same way at its own lattice constant (-1.1%), with a cutoff of 420 eV. Its points began at r²SCAN+rVV10's, and it had no search of its own for other sites or paths.", "HSE06+D3(BJ)": "Single points on r²SCAN+rVV10's structures, at 420 eV, with the search for lower electronic states. D3 has its published weights, under which its coefficients can jump along a path, so the barriers are HSE06's without it. Only each route's highest saddle was repeated.", "search": "The learned potential PET-MAD-S v1.6.0, corrected to this case's 17 r²SCAN+rVV10 points, proposed the structures. From 7 unlike places it found 2 sites and traced 2 paths between sites. Exchange with the surface's atoms isn't covered. Every energy here is DFT's, but which sites a saddle joins, and the stability of each point in other directions, rest on that corrected potential.", "left_out": "The energies have no zero-point or thermal part, and no spin–orbit coupling. The cell is neutral, and the surface has no defects but those named."}, "known_errors": ["Against 87 measured barriers on flat faces, mostly of metals, r²SCAN+rVV10's median error is 26% (0.08 eV), more often too high than too low, which misses our mark of 20%. Between cases that share an adatom or a substrate and differ by over 0.1 eV, it has the right order in 169 of 186 pairs, with a mean error of 47% of the mean difference. The measurements have errors too, and those of different laboratories sometimes differ severalfold. Only 9 of them aren't on metals (Ge(001), Si(001), TiO2(110), graphene), and there the median error is 31% (0.09 eV), or 26% in PBEsol.", "Against 26 measured adsorption energies of metal atoms, nearly all on metals, r²SCAN+rVV10's median error is 26% (0.53 eV; always guessing the measured median gives 15%), and it binds too strongly in 21. That misses our mark of 10%.", "A harder search from other starts, begun on another potential, was made for 10 random cases of this sort. It changed 1 of 8 barriers by over 0.03 eV (+0.03 eV), and 1 more had a value in only one of the searches. Rearranged structures are only met by chance, and it met one over 0.1 eV below the usual search's lowest in none of those cases. In one its lowest site was 0.4 eV (15%) higher.", "In 5 random cases on sheets, a wider cell changed barriers by a mean of 0.01 eV (2% of their mean size) and at most 0.02 eV, and adsorption energies by a mean of 0.03 eV (1% of their mean size) and at most 0.08 eV. In 1 case the larger cell gave no barrier."], "meanings": "An adsorption energy is from the clean slab and the free atom, and is negative where the atom binds. A barrier for hopping is the highest saddle on the lowest route that was found from the adatom's lowest site to a copy of it, less that site's energy. A structure counts as rearranged, and not as a site, if an atom of the slab has left its place, or if the adatom lies over 2 Å below where it would touch the slab from above (by covalent radii).", "doubts": ["Some of these results are doubtful; see the notes after them."], "energies_eV": {"barrier for hopping, in the easiest direction": {"r²SCAN+rVV10": 0.344, "HSE06": 0.294}, "adsorption energy": {"r²SCAN+rVV10": -2.144, "HSE06+D3(BJ)": -2.186}}, "agreement_between_methods": ["The barrier for hopping spans 0.133 eV among these 4 methods, or 37% of their mean size.", "The adsorption energy spans 0.241 eV among these 4 methods, or 11% of their mean size.", "They agree on the sign of each energy that more than one of them gives."], "rates_per_second": {"about": "At 25, 100, 250 and 400 °C, for crossing one copy of that saddle from the site that its barrier counts from, by transition-state theory with no tunnelling or recrossing. Every method takes r²SCAN+rVV10's prefactors, which treat the adatom alone, on a held slab, as a quantum harmonic oscillator. The prefactors haven't been checked against measurements, and an error of 0.1 eV in a barrier changes a rate 49-fold at 25 °C and 5.6-fold at 400 °C.", "hopping, in the easiest direction": {"prefactor": "1.8e12, 1.8e12, 1.8e12, 1.8e12 (from vibrations of 2.9, 2.9 and 4.4 THz at the site, and 4.4 and 4.6 THz across the saddle)", "r²SCAN+rVV10": "2.7e6, 4.0e7, 8.5e8, 4.7e9", "rev-vdW-DF2": "7.1e5, 1.4e7, 4.0e8, 2.6e9", "PBEsol": "1.1e5, 3.0e6, 1.4e8, 1.1e9", "HSE06": "1.9e7, 1.9e8, 2.6e9, 1.1e10", "fastest_over_slowest": "1.8e2, 63, 19, 9.9"}}, "routes_in_r²SCAN+rVV10": {"barrier for hopping, in the easiest direction": "Routes of this height span the whole plane. On the corrected potential one of them has 2 moves, of 2.0 and 1.8 Å, and advances by (-3.3, 0.0) Å."}, "sites_and_saddles_in_r²SCAN+rVV10": {"lowest site": {"place": "the site above Mo", "nearest_neighbours_A": "3 Se at 2.75, 1 Mo at 3.59", "height_over_the_clean_slab's_outermost_atom_A": 1.97, "most_displaced_atom_of_the_slab": "Se, by 0.06 Å", "adatom's_Bader_charge_e": 1.14, "adatom's_Hirshfeld_moment_muB": 1.31, "cell's_moment_muB": 3.0, "highest_filled_and_lowest_empty_level_at_the_sampled_k_points_from_the_vacuum_eV": {"r²SCAN+rVV10": [-3.64, -3.28], "HSE06+D3(BJ)": [-3.69, -3.15]}, "atoms_around_the_adatom_A": "Y 0.00 0.00 0.00; Se -1.69 0.97 -1.94; Se 1.69 0.97 -1.94; Se 0.00 -1.95 -1.94; Mo 0.00 0.00 -3.59; Se 0.00 3.82 -1.96; Se 3.31 -1.91 -1.96; Se -3.31 -1.91 -1.96"}, "saddle of the hop": {"energy_over_the_lowest_site_eV": 0.344, "place": "0.8 Å from a hexagon's centre", "nearest_neighbours_A": "2 Se at 2.59", "height_over_the_clean_slab's_outermost_atom_A": 1.82, "most_displaced_atom_of_the_slab": "Se, by 0.23 Å", "adatom's_Bader_charge_e": 1.25, "adatom's_Hirshfeld_moment_muB": 1.12, "cell's_moment_muB": 3.0, "highest_filled_and_lowest_empty_level_at_the_sampled_k_points_from_the_vacuum_eV": {"r²SCAN+rVV10": [-3.76, -3.42], "HSE06+D3(BJ)": [-3.91, -3.23]}, "adatom's_rough_share_of_the_motion_along_the_path": 0.91, "atoms_around_the_adatom_A": "Y 0.00 0.00 0.00; Se 0.79 1.71 -1.78; Se -1.09 -1.54 -1.78; Se 2.26 -1.30 -1.76; Se -2.59 1.49 -1.77; Mo -0.91 0.52 -3.43"}, "other site 1": {"energy_over_the_lowest_site_eV": 0.201, "place": "a hexagon's centre", "nearest_neighbours_A": "1 Se at 2.53, 2 Se at 2.55", "height_over_the_clean_slab's_outermost_atom_A": 1.51, "most_displaced_atom_of_the_slab": "Se, by 0.33 Å", "adatom's_Bader_charge_e": 1.58, "adatom's_Hirshfeld_moment_muB": 0.21, "cell's_moment_muB": 1.0, "highest_filled_and_lowest_empty_level_at_the_sampled_k_points_from_the_vacuum_eV": {"r²SCAN+rVV10": [-3.38, -3.13]}, "atoms_around_the_adatom_A": "Y 0.00 0.00 0.00; Se -1.85 -1.08 -1.34; Se 0.07 2.16 -1.34; Se 1.91 -1.03 -1.34; Mo -1.55 0.88 -3.10; Mo -0.01 -1.80 -3.10; Mo 1.66 0.96 -3.08; Se -3.27 1.92 -1.53; Se 0.03 -3.80 -1.53; Se 3.38 1.94 -1.51"}}, "clean_surface": {"band_edges_on_a_Γ_centred_3x3_mesh_from_the_vacuum_eV": {"r²SCAN+rVV10": [-5.58, -4.01], "HSE06+D3(BJ)": [-5.72, -3.81]}, "the_same_at_the_k_points_of_the_adatom's_runs,_which_can_miss_the_edges": {"r²SCAN+rVV10": [-5.69, -3.86], "HSE06+D3(BJ)": [-5.86, -3.64]}}, "free_atom": {"moment_muB": {"r²SCAN+rVV10": 1.0, "rev-vdW-DF2": 1.0, "PBEsol": 1.0, "HSE06+D3(BJ)": 1.0}}, "notes_on_the_results": {"doubts": ["For the other site 1, the program warned in r²SCAN+rVV10 that it couldn't confirm the electronic state as the lowest.", "For the saddle of the hop, the program warned in PBEsol that it couldn't confirm the electronic state as the lowest."]}, "run_times": ["r²SCAN+rVV10 scan of a sheet's lattice constant in the DFT code (3 atoms): 17 s on 8 vCPUs (AMD EPYC).", "r²SCAN+rVV10 relaxation of a clean slab (48 atoms): 177 s on 16 vCPUs (AMD EPYC).", "search for sites and paths on the learned potential PET-MAD-S v1.6.0 (49 atoms): 45 s on 8 vCPUs (Intel Xeon).", "r²SCAN+rVV10 single points that steer the search in the DFT code, 2 runs (49 atoms): 11 to 21 s each on one H100.", "search for sites and paths on the learned potential PET-MAD-S v1.6.0, corrected to the DFT points so far, 3 runs (49 atoms): 51 to 121 s each on 8 vCPUs (AMD EPYC, Intel Xeon).", "r²SCAN+rVV10 points that settle a minimum, and its search for lower states, in the DFT code, 2 runs (49 atoms): 28 to 57 s each on one H100.", "r²SCAN+rVV10 points that settle a saddle, and its search for lower states, in the DFT code (49 atoms): 50 s on one H100.", "r²SCAN+rVV10 single point of a clean slab, with the search for lower states, in the DFT code (48 atoms): 176 s on 16 vCPUs (AMD EPYC).", "r²SCAN+rVV10 states of a free atom in the DFT code (1 atoms): 132 s on 8 vCPUs (Intel Xeon).", "r²SCAN+rVV10 single point of a clean slab, for its band edges, in the DFT code (48 atoms): 9 s on one H200.", "r²SCAN+rVV10 single points for the adatom's vibrations in the DFT code, 2 runs (49 atoms): 22 to 24 s each on one H100.", "rev-vdW-DF2 scan of a sheet's lattice constant in the DFT code (3 atoms): 22 s on 8 vCPUs (AMD EPYC).", "rev-vdW-DF2 relaxation of a clean slab, 2 runs (48 atoms): 13 to 74 s each on 16 vCPUs (AMD EPYC).", "rev-vdW-DF2 single point of a clean slab, with the search for lower states, in the DFT code (48 atoms): 49 s on 16 vCPUs (AMD EPYC).", "rev-vdW-DF2 states of a free atom in the DFT code (1 atoms): 65 s on 8 vCPUs (Intel Xeon).", "rev-vdW-DF2 points that settle a minimum, and its search for lower states, in the DFT code, 2 runs (49 atoms): 41 to 54 s each on one H100.", "rev-vdW-DF2 points that settle a saddle, and its search for lower states, in the DFT code (49 atoms): 50 s on one H100.", "PBEsol scan of a sheet's lattice constant in the DFT code (3 atoms): 14 s on 8 vCPUs (AMD EPYC).", "PBEsol relaxation of a clean slab, 2 runs (48 atoms): 9 to 67 s each on 16 vCPUs (AMD EPYC).", "PBEsol single point of a clean slab, with the search for lower states, in the DFT code (48 atoms): 39 s on 16 vCPUs (AMD EPYC).", "PBEsol states of a free atom in the DFT code (1 atoms): 35 s on 8 vCPUs (Intel Xeon).", "PBEsol points that settle a minimum, and its search for lower states, in the DFT code, 2 runs (49 atoms): 24 to 62 s each on one H100.", "PBEsol points that settle a saddle, and its search for lower states, in the DFT code (49 atoms): 47 s on one H100.", "HSE06+D3(BJ) single point of a clean slab, with the search for lower states, in the DFT code (48 atoms): 41 s on one H200.", "HSE06+D3(BJ) states of a free atom in the DFT code (1 atoms): 163 s on 8 vCPUs (Intel Xeon).", "HSE06+D3(BJ) single point of a clean slab, for its band edges, in the DFT code (48 atoms): 15 s on one H200.", "HSE06+D3(BJ) single points, with the search for lower states, in the DFT code (49 atoms): 90 s on one H100."]}